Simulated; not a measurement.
{"formula": "Cu2BeSiSe4", "space_group": "I-42m", "property": "point defect", "of": {"defect": "Ni on Cu's site"}, "method": {"name": "DD-RSH-CAM supercell at one k-point, with the atoms held where r²SCAN left them after a search in PBEsol, and corrected for its size", "program": "VASP 6.6.1, with our DFT code for the band gap and the permittivities, and pydefect 0.10.1 for the correction", "known_error": "Only four levels of V to Ni in semiconductors were checked, which were 0.5 eV from measured ones on average and up to 1.2."}, "notes": ["Charges from +3 to −1 were calculated, in a supercell of 48 atoms whose images lie 10.1 Å apart. There, at one mean-value k-point, away from Γ, VASP relaxed 21 defect structures with PBEsol, and then, with r²SCAN, the best at each charge that the defect held. A relaxation stops, often at its first step in the second functional, once it is predicted to gain under 4 meV more in the first or 8 meV in the second, and that gain is counted. One that runs out of steps may have up to 50 meV left. The size correction (after Kumagai and Oba) uses a static permittivity of 9.5 to 10.0 by axis.", "Where Ni has a partly filled d or f shell, its levels are less sure, since its structures and spins come from semilocal functionals, and a hybrid too can misplace such a shell.", "Only the nearest neighbours are listed, so longer bonds may be left out.", "The remaining notes are on the crystal's structure and ground state.", "Another structure of this formula, one from our own calculations in space group I-4, lies 34 meV per atom below the crystal.", "r²SCAN puts Cu's and Ag's filled d levels too high, so such a compound's gap is typically 0.6 to 1.1 eV too narrow, and can close."], "values": {"host_band_gap_eV": 2.11, "stable_charges": [1, 0], "transition_levels": [{"charges": "+1/0", "above_valence_band_eV": 1.27, "below_conduction_band_eV": 0.83}]}, "structure": {"cell": {"a": 5.312, "c": 11.176}, "sites": [["Cu", "4d", 0, 0.5, 0.25], ["Be", "2a", 0, 0, 0], ["Si", "2b", 0, 0, 0.5], ["Se", "8i", 0.247, 0.247, 0.1187]], "relaxed_in": "r²SCAN", "starting_structure": "a calculated one, made by putting other elements into a structure from the Materials Project or the Crystallography Open Database and relaxing it with the learned potential PET-OMat"}, "ground_state": {"method": "r²SCAN", "program": "our DFT code", "energy_above_hull_meV_per_atom": 37, "magnetic_order": "none"}, "notes_on_the_results": {"notes": ["VASP then ran DD-RSH-CAM on three of the defect's structures and on the perfect cell, with the atoms held. Those are the states that were stable in r²SCAN or might become so, with any other spin that lay lowest in PBEsol but that neither of the two could hold, and the hybrid hasn't tested any other charge. The valence-band top is the perfect cell's highest level, moved by r²SCAN's step from its k-point to the true top, and the gap of 2.1 eV is DD-RSH-CAM's by our DFT code. DD-RSH-CAM's share of exact exchange falls from 100% at short range to 13% at long range, which is the inverse of the crystal's electronic permittivity, and is half way between at 0.4 Å. In our tests DD-RSH-CAM gives Cu₂O its measured gap, but makes those of CuCl, CuBr and CuI 0.5 to 0.8 eV too wide.", "As the Fermi level rises through the gap, the defect's charge goes from +1 to 0. (+1/0) lies 1.27 eV above the valence-band top and 0.83 eV below the conduction-band bottom. No negative state was found to be stable in the gap.", "Counting from the valence-band top, the study from r²SCAN's energies, in HSE06's gap of 1.7 eV, has (0/−1) at 1.47 eV. That puts (0/−1) 0.23 eV below HSE06's conduction-band bottom.", "At a charge of +1, with two unpaired electrons and 95% of the atoms' spin on one Ni, it has 4 Se at 2.37 Å, where Cu had 4 Se at 2.38 Å. At a charge of 0, with one unpaired electron and 99% of the atoms' spin on one Ni, it has 4 Se at 2.34 to 2.39 Å, where Cu had 4 Se at 2.38 Å."]}, "run_times": {"this_property": ["Our DFT code, r²SCAN DFPT permittivity and Born charges with their ground state (8 atoms, 147 k-points, 9×9×9 k-mesh for the density and further k-points of its own for the field's response): 42 s on 16 vCPUs (AMD EPYC).", "Our DFT code, RPA@r²SCAN dielectric matrix at one q-point with its ground state (8 atoms, 4 k-points, 658 empty bands, 150 eV screening cutoff): 11 s on 16 vCPUs (AMD EPYC).", "Our DFT code, DD-RSH-CAM single point (8 atoms, 5×5×5 k-mesh): 52 s on 16 vCPUs (AMD EPYC).", "Our DFT code, DD-RSH-CAM's screened stand-in single point with band energies (8 atoms, 5×5×5 k-mesh, bands at 5 k-points): 1.7 min on 16 vCPUs (AMD EPYC).", "Our DFT code, r²SCAN single point (8 atoms, 75 k-points): 9 s on 4 vCPUs (AMD EPYC).", "Our DFT code, HSE06 single point with band energies (8 atoms, 5×5×5 k-mesh, bands at 5 k-points): 1.8 min on 16 vCPUs (AMD EPYC).", "Our DFT code, r²SCAN single point with band energies (8 atoms, 147 k-points, bands at 4 k-points): 9 s on 4 vCPUs (AMD EPYC).", "Our DFT code, r²SCAN DFPT Γ-point phonons, permittivity and Born charges with their ground state (8 atoms, 147 k-points, 9×9×9 k-mesh for the density and further k-points of its own for the field's response): 55 s on 16 vCPUs (AMD EPYC).", "pydefect, finite-size charge corrections, 25 runs: 2 to 3 s each on 4 vCPUs, summing to 54 s.", "Its runs, timed or not, include those on the perfect crystal, and the semilocal search for the defect's structures."]}}